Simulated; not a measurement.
{"formula": "PtSb2", "space_group": "Pa-3", "property": "the elastic constants, and the bulk, shear and Young's moduli", "method": {"name": "small strains, starting from the crystal as relaxed in RPBE", "program": "our DFT code", "run_in": "RPBE", "as_run": ["Our DFT code strained the relaxed crystal, in RPBE."], "in_general": "The cell is strained slightly along each independent direction, its atoms are relaxed, and the elastic constants are read from the stresses, in the ground state's own method and magnetic order. The moduli are Hill's means for a dense polycrystal at 0 K. They say how a perfect crystal gives at first, and nothing of when it yields or breaks. Our DFT code, VASP or ABINIT gives the forces and stresses, and our own scripts fit the constants to them. Outside our DFT code they also relax the atoms, and they correct VASP's stress for its cutoff."}, "notes": ["Our DFT code strained the relaxed crystal, in RPBE."], "structure": {"cell": {"a": 6.597}, "sites": [["Pt", "4a", 0, 0, 0], ["Sb", "8c", 0.375, 0.375, 0.375]], "relaxed_in": "RPBE", "starting_structure": "a measured one from the Crystallography Open Database"}, "values": {"bulk_modulus_in_GPa": 97, "shear_modulus_in_GPa": 53, "Young's_modulus_in_GPa": 134}, "notes_on_the_results": {"notes": ["Elastic constants in GPa (atoms relaxed under strains of about 2%): C₁₁ = 196, C₁₂ = 46.6, C₄₄ = 41.5.", "A polycrystal, by Hill's mean: bulk modulus 96.6 GPa, shear modulus 52.7 GPa, Young's modulus 134 GPa, Poisson's ratio 0.27."]}, "run_times": {"this_calculation": ["Our DFT code, RPBE relaxation in a fixed cell for the elastic constants, 2 runs (12 atoms, 11×11×11 k-mesh, 4 steps): 2.2 to 2.3 min each on 16 vCPUs (AMD EPYC)."]}}